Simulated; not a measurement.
{"formula": "EuSn3I8", "space_group": "R-3m", "property": "Bader charges", "method": {"name": "r²SCAN+rVV10, with Bader's analysis of the density", "program": "our DFT code", "known_error": "In our tests on over 100 crystals, our DFT code's and VASP's mean charges of an element differed by 0.01 e in the median, and by about 0.3 e at most, in perchlorates, where our DFT code's match a calculation with all the electrons."}, "notes": ["Sites are numbered by element in the order of the structure's list, and are given only where an element's atoms differ by 0.05 e or more.", "A Bader charge is not an oxidation state: in a salt it's usually smaller, and in an alloy it also counts how the atoms share the space.", "Our own script averages the atoms' charges, and gives any maximum of the density on a bond between two like atoms of a non-metal or metalloid to those atoms.", "The values leave out spin–orbit coupling.", "The remaining notes are on the crystal's structure and ground state.", "r²SCAN can make the volume of a compound of divalent Eu 5% too small.", "r²SCAN puts europium's filled 4f states too high, so the real gap may be much wider than r²SCAN's.", "The ground state's two gaps alone don't show whether spin–orbit coupling has inverted the bands.", "With spin–orbit coupling a gap in r²SCAN+rVV10 is usually too narrow, unless the bands are inverted, so it needn't be nearer the real one than the gap without.", "r²SCAN+rVV10 can choose the wrong magnetic order, or give one to a crystal that really has none."], "caution": "The crystal's structure or ground state is in some doubt; see the notes after the results.", "structure": {"cell": {"a": 4.514, "c": 84.351}, "sites": [["Eu", "3a", 0, 0, 0], ["Sn", "3b", 0, 0, 0.5], ["Sn", "6c", 0, 0, 0.0838], ["I", "6c", 0, 0, 0.1885], ["I", "6c", 0, 0, 0.2713], ["I", "6c", 0, 0, 0.3557], ["I", "6c", 0, 0, 0.4389]], "relaxed_in": "r²SCAN+rVV10", "starting_structure": "a calculated one, made by putting other elements into a structure from the Materials Project or the Crystallography Open Database and relaxing it with the learned potential PET-OMat"}, "values": {"mean_charges_e": {"Eu": 1.45, "Sn": 0.97, "I": -0.54}, "charges_of_unlike_sites_e": {"I1": -0.48, "I2": -0.49, "I3": -0.72, "I4": -0.48}, "mean_basin_volumes_Å3": {"Eu": 21.7, "Sn": 25.3, "I": 49.4}}, "ground_state": {"method": "r²SCAN+rVV10", "program": "our DFT code", "energy_above_hull_meV_per_atom": 5, "magnetic_order": "ferromagnetic", "kind_of_order_is_decided_in_this_method": false}, "notes_on_the_results": {"notes": ["The remaining notes are on the crystal's structure and ground state.", "The magnetic order is undecided, since the lowest states are too close to rank with confidence."]}, "run_times": {"this_property": ["Our DFT code, r²SCAN+rVV10 single point with Bader charges (12 atoms, 128 k-points, spin-polarised): 58 s on 16 vCPUs (Intel Xeon)."]}}